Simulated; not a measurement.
{"formula": "AuSb", "space_group": "Fm-3m", "property": "optical response and colour of a metal", "method": {"name": "r²SCAN", "program": "dft", "known_error": "In our tests on 21 metals, its reflectance near 633 nm missed the measured one by 4 percentage points in the median, but by 19 to 28 in copper, TiN and AuAl₂, and in an earlier test by 38 in VN."}, "notes": ["The spectrum is that of independent particles, without local fields or spin–orbit coupling. The free electrons' damping isn't calculated, but taken as 0.1 eV. The transitions between bands are smeared by 0.1 eV, and their lifetimes, which would smooth peaks and dips, are left out.", "A reflectance is a flat surface's at normal incidence, and the colour is that of its mirror reflection in daylight. They and ε are means over polarisations. The film is free-standing and has that mean ε, and the sunlight is AM1.5G. The sphere is far smaller than the wavelength, and a value for a range is a mean over photon energy. The dip is the lowest clear local minimum from 390 to 750 nm, and its place is only rough.", "r²SCAN puts the filled d bands of Au too high, so any transitions from them begin too low, in a true metal by some tenths of an eV.", "The lowest plasmon is taken as the first energy at which ε₁ rises through zero with an ε₂ under 2, or under 5 if that zero is sharp. The strongest peak of energy loss can lie far higher. Over 8 eV ε₁ often grazes zero, so the plasmon can be many eV wide, and another zero could have counted. Its energy hasn't been tested against measurement."], "structure": {"cell": {"a": 5.7}, "sites": [["Au", "4a", 0, 0, 0], ["Sb", "4b", 0.5, 0.5, 0.5]], "relaxed_in": "r²SCAN", "starting_structure": "a calculated one from the Alexandria database"}, "values": {"unscreened_plasma_energy_of_free_electrons_eV": 9.95, "lowest_plasmon_eV": 9.6, "interband_onset_eV": null, "reflectance_percent": {"450 nm": 82, "550 nm": 73, "633 nm": 79, "650 nm": 80}, "permittivity_at_633_nm": {"ε1": -23, "ε2": 18}, "dip_in_reflectance": {"wavelength_nm": 540, "reflectance_percent": 73}, "interband_ε2": {"0.5 eV": 31, "0.75 eV": 32, "1 eV": 26, "1.25 eV": 21, "1.5 eV": 18, "2 eV": 17, "3 eV": 7.0, "5 eV": 3.3}, "plasmonic_quality_−ε1/ε2_at_633_nm": 1.3, "colour_CIELAB": {"L*": 90, "a*": 4, "b*": -5, "C*": 7}, "sunlight_absorbed_by_an_opaque_piece_percent": 16, "daylight_through_a_10_nm_film_percent": 17, "absorption_of_a_small_sphere_in_water_um2_per_um3": {"400 to 700 nm": 7.7, "700 to 1350 nm": 1.6}, "mean_interband_ε2_from_800_to_2500_nm": 25}, "ground_state": {"method": "r²SCAN", "program": "dft", "energy_above_hull_meV_per_atom": 27, "magnetic_order": "none"}, "notes_on_the_results": {"notes": ["With the transitions between bands, the lowest plasmon lies at 9.60 eV, where the mean ε₁ rises through zero and ε₂, with the free electrons' part, is 1.5.", "Up to 8 eV, the mean ε₂ of the transitions between bands has a local peak of 3.4 at 4.8 eV. It is already over 1 at 0.3 eV, the lowest energy that is looked at, so no onset is given. A clear window, in which it stays under 1 just above the plasmon, is looked for only where the plasmon lies under 5 eV.", "Between 0.5 and 5 eV, a small sphere of it in water absorbs with its most prominent peak at 2.28 eV, where its cross-section for each volume is 8.4 μm² per μm³ and ε is −17 + 20i. By 5 eV that cross-section has risen further, to 158. The sphere's plasmon needs ε₁ near −3.5 and a small ε₂.", "The remaining notes are on the crystal's structure and ground state.", "The crystal's relaxation began in space group Pnma with 8 atoms in the primitive cell, and ended within 0.03 Å of the higher symmetry of space group Fm-3m."]}, "run_times": {"this_property": ["r²SCAN single point with independent-particle optics (2 atoms, 11×11×11 k-mesh, 33 bands, k·p interpolation between the k-points): 34 s on 4 vCPUs (Intel Xeon)."]}}